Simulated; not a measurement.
{"material": "amorphous SiO₂/largely crystalline HfO₂ with an oxide layer of Ra", "family": "dipole layers between amorphous silica and largely crystalline hafnia", "design": {"dopant": "Ra", "codopant": null, "share": 50}, "added_cations_1e14_per_cm2": {"Ra": 7.26}, "method": "Learned potentials made this structure. NEP89 quenched the two films, and PET-MAD relaxed them, and then, with every mass set to 25 u, melted the middle of the stack at 5000 K, held it at 3200 K for 4.5 ps, cooled it to 1400 K in 9 ps and then to 100 K, and relaxed it. r²SCAN at 500 eV (PAW, Γ point, dipole correction) then relaxed it for up to 12 steps, towards 0.12 eV/Å. Atoms tagged 0 stayed where the potentials put them, and those tagged 2 moved as one body. The undoped stacks' and crystalline oxides' values were calculated beforehand in the DFT code, with the same PAW files. A threshold shift is the vacuum step of a blank, which is the same stack with a layer of HfO₂, less this stack's.", "check_against_measurements": "This method missed its check: for six elements, differences between mean shifts were 0.32 V off, where 0.25 was allowed and predicting no change gives 0.44. That supports a large change's direction, and not its size. The other quantities are unchecked. No measured shift was compared for Ra.", "limits": "There is no silicon channel, gate metal or fixed charge, and the layer was put at the interface by hand. The potentials have no explicit long-range electrostatics. PET-MAD's energies favour large dipoles more than r²SCAN's do, so it probably exaggerates differences between layers. The slab's free faces can set its gap. The melt's height is fixed by an assumed volume for each oxide, which the added thickness mostly repeats.", "note": "This is one small glass. Its step scatters from glass to glass by 0.6 to 1.2 V, depending on the layer, so only the mean of many is a prediction. A state's shares are as the DFT code divides it among the atoms, and another division would give other shares.", "zero_of_the_shifts": "The blank only adds HfO₂ to HfO₂, which should shift nothing, yet its vacuum step lies 0.26 ± 0.05 V from that of the stack with no layer, for an unknown cause. So the zero of these shifts is unsure by about that much, and those from the blank were mostly more negative than the measured ones.", "threshold_shift_of_all_cells_V": {"mean": -1.057, "standard_error": 0.083, "cells": 127, "mean_from_the_stack_with_no_layer": -0.793}, "r2SCAN": {"vacuum_step_hafnia_less_silica_eV": -1.032, "slab_gap_eV": 3.555, "highest_filled_state_shares": {"Si": 0.04, "O": 0.91, "Hf": 0.01, "Ra": 0.04}, "lowest_empty_state_shares": {"Si": 0.03, "O": 0.57, "Hf": 0.03, "Ra": 0.37}, "threshold_shift_V": -0.821, "largest_force_left_eV_per_angstrom": 0.424, "dopants": {"Ra": {"effective_coordination_number": 5.28, "oxygen_bond_angstrom": 2.781, "share_of_its_oxygens_on_Si": 0.35, "share_of_its_oxygens_on_Hf": 0.65}}, "Si_O_Si_bridges": 45, "oxygens_on_one_Si": 6, "O_O_bonds": 0}, "structure_from_the_learned_potentials": {"cell_angstrom": [10.5, 10.5, 30.0], "elements": "Si Si Si O O O O O Si O O O O O O O O O Si O Si O O O Si O O O O O Si O Si O O Si Si O Si Si Si O O O Si O O O Si O O Si O Si Si O O O O O O O O Si O O O Si Si O Si Si Hf O O Hf Hf O Hf O O O O O O Hf O Hf O Hf Hf O O Hf Hf O O O O Hf O O Hf O O O O Hf Hf Hf O Hf O O O O O Hf O O O O O Hf O Hf Hf O Hf O O O Hf O Hf O O O O O Hf O O O Ra Ra Ra O O O Ra Ra O Ra O O O Ra O Ra", "tags": "1010001100100101101101001010101101011000111101100110110100011001010110001221222122211212222212121222111211211122111121211121212211112222212111211111111111111111", "positions_angstrom": [[4.984, 8.042, 11.285], [5.356, 6.507, 5.844], [5.504, 1.654, 9.174], [4.18, 5.397, 5.683], [1.628, 4.806, 5.611], [1.114, 8.47, 7.778], [4.663, 2.417, 10.304], [5.115, 6.661, 12.124], [8.049, 5.33, 6.056], [6.78, 2.412, 8.509], [0.13, 1.212, 10.607], [6.089, 2.103, 5.992], [2.906, 4.525, 7.907], [2.627, 2.722, 11.986], [0.042, 10.028, 5.979], [9.424, 1.184, 13.076], [2.858, 5.282, 12.453], [6.75, 5.894, 5.25], [2.99, 5.568, 9.155], [6.05, 9.101, 11.973], [1.043, 8.726, 6.186], [5.499, 7.968, 9.766], [2.514, 9.02, 5.626], [9.442, 9.755, 8.312], [0.72, 2.042, 9.291], [4.476, 9.098, 7.53], [1.46, 9.621, 12.748], [7.927, 3.803, 6.564], [8.168, 9.793, 14.553], [8.487, 1.21, 6.761], [9.636, 4.043, 10.553], [2.279, 2.236, 9.391], [0.017, 8.71, 8.936], [0.105, 4.512, 11.778], [3.513, 2.834, 5.97], [8.033, 0.774, 13.988], [9.265, 1.335, 11.45], [0.571, 7.324, 5.525], [4.574, 1.642, 6.343], [4.758, 7.742, 8.364], [3.158, 1.971, 10.729], [8.677, 2.852, 11.191], [6.033, 0.381, 10.057], [3.02, 0.33, 10.926], [0.358, 5.767, 5.964], [10.462, 3.44, 9.331], [0.931, 9.105, 10.249], [5.62, 6.753, 7.426], [9.351, 6.058, 8.49], [1.672, 5.705, 10.121], [8.803, 5.188, 9.784], [4.083, 9.208, 5.949], [4.189, 5.154, 10.183], [1.406, 5.59, 11.747], [9.804, 0.37, 7.183], [9.658, 7.42, 9.336], [4.896, 7.964, 5.225], [0.142, 5.61, 7.585], [4.504, 1.344, 7.948], [8.333, 0.03, 11.061], [5.254, 4.095, 12.546], [0.369, 1.413, 7.888], [4.37, 0.25, 5.525], [4.376, 5.15, 11.815], [9.456, 5.36, 5.229], [3.398, 8.397, 11.368], [3.315, 7.041, 8.53], [2.156, 9.5, 11.309], [6.713, 0.006, 11.456], [8.207, 6.273, 7.376], [3.06, 4.377, 6.284], [7.349, 2.369, 6.972], [2.498, 0.013, 17.077], [9.891, 5.239, 24.719], [6.394, 8.046, 24.774], [8.267, 0.242, 20.442], [1.145, 9.197, 24.343], [9.893, 10.489, 24.72], [8.142, 3.947, 24.348], [4.8, 8.849, 19.995], [1.143, 7.727, 22.953], [1.141, 5.203, 22.761], [2.892, 5.24, 24.715], [2.742, 10.048, 19.172], [7.868, 3.292, 20.144], [2.893, 1.364, 23.245], [3.014, 6.628, 21.134], [8.145, 9.196, 24.348], [6.39, 2.797, 24.775], [6.392, 1.36, 23.25], [1.142, 3.947, 24.343], [8.14, 2.476, 22.961], [4.903, 1.093, 18.589], [2.894, 6.613, 23.245], [8.38, 5.11, 20.609], [4.651, 10.453, 22.762], [2.224, 1.946, 16.551], [2.894, 8.05, 24.77], [4.648, 5.204, 22.763], [4.643, 3.947, 24.345], [7.814, 6.059, 18.93], [9.911, 10.014, 19.375], [1.072, 10.266, 20.405], [8.144, 7.726, 22.959], [6.55, 7.859, 17.563], [4.642, 6.344, 19.04], [8.142, 5.2, 22.765], [3.067, 7.878, 19.127], [6.402, 7.606, 19.554], [6.449, 2.537, 19.005], [4.646, 7.728, 22.957], [9.891, 1.361, 23.248], [4.929, 3.517, 19.838], [1.708, 6.232, 18.634], [2.933, 8.318, 17.235], [1.154, 1.645, 19.158], [8.142, 10.451, 22.765], [6.666, 5.818, 16.996], [6.392, 5.237, 24.722], [10.047, 1.294, 21.179], [5.041, 5.754, 15.877], [2.506, 4.227, 20.487], [1.141, 10.452, 22.761], [1.118, 2.801, 20.689], [9.896, 8.049, 24.771], [4.472, 0.318, 20.373], [4.647, 9.197, 24.346], [1.141, 2.476, 22.954], [1.142, 5.97, 20.514], [6.328, 1.062, 20.955], [6.386, 6.144, 21.094], [9.798, 6.544, 21.135], [6.394, 6.611, 23.249], [4.644, 2.478, 22.956], [9.892, 6.612, 23.247], [6.393, 10.487, 24.724], [2.894, 10.49, 24.714], [10.36, 4.281, 20.159], [2.891, 2.799, 24.769], [3.669, 10.22, 15.478], [4.456, 5.165, 20.708], [2.751, 1.234, 21.151], [9.893, 2.799, 24.772], [7.647, 8.913, 20.241], [3.308, 7.582, 14.698], [6.126, 10.24, 16.511], [9.865, 1.806, 17.222], [7.736, 0.947, 18.594], [8.129, 5.905, 15.793], [1.295, 8.247, 20.162], [9.538, 8.326, 12.753], [9.933, 7.918, 17.662], [0.684, 10.074, 16.546], [2.024, 1.416, 13.946], [0.913, 6.811, 12.618], [6.796, 0.917, 12.824], [7.805, 1.87, 15.12], [7.241, 4.2, 13.941], [6.488, 3.757, 17.442], [3.434, 4.088, 17.46]]}, "structure_after_r2SCAN": {"cell_angstrom": [10.5, 10.5, 30.0], "elements": "Si Si Si O O O O O Si O O O O O O O O O Si O Si O O O Si O O O O O Si O Si O O Si Si O Si Si Si O O O Si O O O Si O O Si O Si Si O O O O O O O O Si O O O Si Si O Si Si Hf O O Hf Hf O Hf O O O O O O Hf O Hf O Hf Hf O O Hf Hf O O O O Hf O O Hf O O O O Hf Hf Hf O Hf O O O O O Hf O O O O O Hf O Hf Hf O Hf O O O Hf O Hf O O O O O Hf O O O Ra Ra Ra O O O Ra Ra O Ra O O O Ra O Ra", "tags": "1010001100100101101101001010101101011000111101100110110100011001010110001221222122211212222212121222111211211122111121211121212211112222212111211111111111111111", "positions_angstrom": [[4.91, 8.085, 11.299], [5.356, 6.507, 5.844], [5.516, 1.629, 9.162], [4.18, 5.397, 5.683], [1.628, 4.806, 5.611], [1.114, 8.47, 7.778], [4.723, 2.406, 10.313], [4.974, 6.706, 12.146], [8.049, 5.33, 6.056], [6.78, 2.412, 8.509], [0.148, 1.215, 10.608], [6.089, 2.103, 5.992], [2.906, 4.525, 7.907], [2.558, 3.066, 11.69], [0.042, 10.028, 5.979], [9.309, 1.248, 12.994], [2.563, 5.614, 12.503], [6.75, 5.894, 5.25], [2.892, 5.594, 9.171], [6.001, 9.138, 11.968], [1.043, 8.726, 6.186], [5.458, 7.951, 9.786], [2.514, 9.02, 5.626], [9.442, 9.755, 8.312], [0.792, 2.003, 9.288], [4.476, 9.098, 7.53], [1.39, 9.705, 12.777], [7.927, 3.803, 6.564], [7.755, 10.474, 14.719], [8.487, 1.21, 6.761], [9.664, 3.991, 10.476], [2.363, 2.03, 9.284], [0.017, 8.71, 8.936], [-0.01, 4.535, 11.758], [3.513, 2.834, 5.97], [7.79, 1.278, 13.815], [9.224, 1.299, 11.364], [0.571, 7.324, 5.525], [4.574, 1.642, 6.343], [4.758, 7.742, 8.364], [3.176, 2.058, 10.686], [8.653, 2.795, 10.99], [6.029, 0.3, 9.947], [2.975, 0.488, 11.16], [0.358, 5.767, 5.964], [10.653, 3.462, 9.344], [0.971, 9.21, 10.186], [5.62, 6.753, 7.426], [9.351, 6.058, 8.49], [1.536, 5.827, 10.074], [8.794, 5.092, 9.681], [4.083, 9.208, 5.949], [4.012, 5.176, 10.276], [1.136, 5.787, 11.691], [9.804, 0.37, 7.183], [9.666, 7.411, 9.316], [4.896, 7.964, 5.225], [0.142, 5.61, 7.585], [4.504, 1.344, 7.948], [8.317, -0.038, 11.047], [4.895, 4.19, 12.741], [0.369, 1.413, 7.888], [4.37, 0.25, 5.525], [4.066, 5.23, 11.924], [9.456, 5.36, 5.229], [3.35, 8.527, 11.374], [3.315, 7.041, 8.53], [2.087, 9.611, 11.343], [6.689, 0.005, 11.38], [8.207, 6.273, 7.376], [3.06, 4.377, 6.284], [7.349, 2.369, 6.972], [1.916, 0.337, 16.799], [9.254, 5.704, 24.567], [5.758, 8.511, 24.623], [7.643, 0.712, 20.234], [0.508, 9.662, 24.192], [9.256, 10.954, 24.568], [7.505, 4.411, 24.196], [4.192, 9.348, 19.779], [0.506, 8.192, 22.801], [0.505, 5.667, 22.609], [2.255, 5.704, 24.563], [2.109, 10.533, 18.947], [7.192, 3.804, 20.077], [2.256, 1.828, 23.093], [2.375, 7.098, 20.998], [7.508, 9.661, 24.196], [5.753, 3.261, 24.624], [5.755, 1.825, 23.098], [0.506, 4.412, 24.191], [7.504, 2.94, 22.81], [4.313, 1.601, 18.415], [2.257, 7.078, 23.093], [7.738, 5.601, 20.466], [4.014, 10.917, 22.61], [1.577, 2.267, 16.327], [2.257, 8.514, 24.618], [4.012, 5.668, 22.611], [4.006, 4.412, 24.194], [7.215, 6.51, 18.767], [9.317, 10.545, 19.184], [0.47, 10.771, 20.215], [7.507, 8.191, 22.807], [5.973, 8.264, 17.359], [3.99, 6.816, 18.908], [7.505, 5.664, 22.613], [2.447, 8.345, 18.941], [5.761, 8.046, 19.33], [5.852, 3.044, 18.866], [4.009, 8.192, 22.805], [9.254, 1.826, 23.096], [4.287, 3.973, 19.695], [1.029, 6.712, 18.495], [2.428, 8.717, 17.059], [0.517, 2.179, 18.989], [7.505, 10.915, 22.614], [6.16, 6.239, 16.735], [5.756, 5.702, 24.57], [9.417, 1.762, 21.035], [4.497, 6.181, 15.785], [1.87, 4.71, 20.341], [0.504, 10.917, 22.609], [0.465, 3.285, 20.524], [9.259, 8.513, 24.619], [3.851, 0.806, 20.152], [4.01, 9.662, 24.194], [0.504, 2.941, 22.802], [0.516, 6.44, 20.366], [5.699, 1.515, 20.812], [5.755, 6.643, 20.939], [9.166, 7.049, 20.976], [5.758, 7.075, 23.097], [4.007, 2.942, 22.804], [9.255, 7.076, 23.095], [5.757, 10.952, 24.572], [2.258, 10.954, 24.562], [9.704, 4.764, 20.062], [2.254, 3.264, 24.617], [3.202, 10.63, 15.299], [3.816, 5.626, 20.543], [2.119, 1.687, 20.992], [9.256, 3.263, 24.621], [7.041, 9.382, 19.957], [3.055, 7.951, 14.53], [5.61, 10.706, 16.385], [9.329, 2.095, 16.928], [7.134, 1.47, 18.452], [7.611, 6.428, 15.483], [0.683, 8.757, 20.016], [9.53, 8.781, 13.567], [9.235, 8.354, 17.774], [0.144, 10.272, 16.221], [1.695, 1.778, 13.697], [0.404, 6.97, 12.426], [6.678, 1.129, 12.561], [7.685, 2.651, 14.594], [7.206, 4.901, 13.305], [5.942, 4.241, 17.319], [2.861, 4.429, 17.293]]}, "run_times": ["melt and quench of 2 cells with the learned potential PET-MAD, 64 runs (160 atoms): 1,939 to 7,159 s each on 4 vCPUs (AMD EPYC, Intel Xeon).", "r²SCAN relaxation, 127 runs (160 atoms): 325 to 2,593 s each on 16 vCPUs (AMD EPYC, Intel Xeon).", "HSE06 single point, 4 runs (160 atoms): 514 to 801 s each on 16 vCPUs (AMD EPYC, Intel Xeon)."]}